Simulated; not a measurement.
{"formula": "Ba2TiS4", "space_group": "Pnma", "property": "point defect", "of": {"defect": "interstitial H"}, "method": {"name": "HSE06 supercell at one k-point, with the atoms held where r²SCAN+rVV10 left them after a search in PBEsol, and corrected for its size", "program": "VASP 6.6.1, with our DFT code for the band gap and the permittivities, and pydefect 0.10.1 for the correction", "known_error": "Hydrogen's levels were 0.09 eV from measured ones on average in eight semiconductors."}, "notes": ["Charges from +1 to −1 were calculated, in a supercell of 56 atoms whose images lie 11.4 Å apart. There, at one mean-value k-point, away from Γ, VASP relaxed eleven defect structures with PBEsol, and then, with r²SCAN+rVV10, the best at each charge that the defect held. A relaxation stops, often at its first step in the second functional, once it is predicted to gain under 4 meV more in the first or 8 meV in the second, and that gain is counted. One that runs out of steps may have up to 50 meV left. The size correction (after Kumagai and Oba) uses a static permittivity of 12 to 20 by axis.", "Only its likeliest places were calculated, so a lower one may have been missed. Only the nearest neighbours are listed, so longer bonds may be left out.", "The remaining notes are on the crystal's structure and ground state.", "The gap in r²SCAN+rVV10 is typically 20 to 30% too narrow, by our tests."], "caution": "Some of these results are doubtful; see the notes after them.", "values": {"host_band_gap_eV": 2.96, "stable_charges": [1, -1], "transition_levels": [{"charges": "+1/-1", "above_valence_band_eV": 2.01, "below_conduction_band_eV": 0.94}]}, "structure": {"cell": {"a": 9.083, "b": 6.815, "c": 12.329}, "sites": [["Ba", "4c", 0.0246, 0.25, 0.1734], ["Ba", "4c", 0.367, 0.25, 0.9168], ["Ti", "4c", 0.2721, 0.25, 0.5737], ["S", "4c", 0.0187, 0.25, 0.9067], ["S", "4c", 0.1927, 0.25, 0.4009], ["S", "8d", 0.1672, 0.5096, 0.6503]], "relaxed_in": "r²SCAN+rVV10", "starting_structure": "a measured one from the Crystallography Open Database"}, "ground_state": {"method": "r²SCAN+rVV10", "program": "our DFT code", "energy_above_hull_meV_per_atom": 0, "magnetic_order": "none"}, "notes_on_the_results": {"notes": ["VASP then ran HSE06 on four of the defect's structures and on the perfect cell, with the atoms held. Those are the states that were stable in r²SCAN or might become so, and the hybrid hasn't tested any other charge. The valence-band top is the perfect cell's highest level, moved by r²SCAN's step from its k-point to the true top, and the gap of 3.0 eV is HSE06's by our DFT code.", "As the Fermi level rises through the gap, the defect's charge goes from +1 to −1. (+1/−1) lies 2.01 eV above the valence-band top and 0.94 eV below the conduction-band bottom. It takes more than one electron at once (negative U), and there the charge 0 lies 0.10 eV higher.", "Counting from the valence-band top, the study from r²SCAN+rVV10's energies, in the same gap, has (+1/−1) at 1.96 eV.", "At a charge of +1, it has 1 S at 1.44 Å. At a charge of −1, it has 1 Ti at 1.81 Å and 1 Ba at 2.59 Å.", "HSE06 often makes so wide a gap too narrow, by a few tenths of an eV or, in the widest, by over 2 eV, so levels may lie further from one edge or both than is given, and one just inside the true gap may be missed.", "The remaining notes are on the crystal's structure and ground state.", "Learned potentials relaxed some other structures of this formula and put them higher, and DFT didn't calculate them, so one may still be lower."]}, "run_times": {"this_property": ["Our DFT code, r²SCAN single point (28 atoms, 18 k-points): 20 s on 4 vCPUs (AMD EPYC).", "Our DFT code, r²SCAN single point (28 atoms, 48 k-points): 13 s on 16 vCPUs (AMD EPYC).", "Our DFT code, r²SCAN single point with band energies, 2 runs (28 atoms, 18 k-points): 13 s (bands at 19 k-points) and 23 s (bands at 44 k-points) on 16 vCPUs (AMD EPYC).", "Our DFT code, HSE06 single point with band energies (28 atoms, 18 k-points, bands at 1 k-point): 3.7 min on 32 vCPUs (AMD EPYC).", "Our DFT code, r²SCAN single point with band energies (28 atoms, 32 k-points, bands at 4 k-points): 14 s on 16 vCPUs (AMD EPYC).", "Our DFT code, r²SCAN DFPT Γ-point phonons, permittivity and Born charges with their ground state (28 atoms, 24 k-points, further k-points of its own for the field's response): 1.8 min on 16 vCPUs (AMD EPYC).", "pydefect, finite-size charge corrections, 19 runs: 2 to 3 s each on 4 vCPUs (Intel Xeon), summing to 42 s.", "Its runs, timed or not, include those on the perfect crystal, and the semilocal search for the defect's structures."]}}